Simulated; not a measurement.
{"material": "ScRhGe", "space_group": "Pnma (62)", "method": "Plane-wave PAW DFT in our DFT code, on a perfect, fully ordered crystal, which may really be disordered, or stable only at another pressure or temperature. The main method, r²SCAN, relaxed it at 0 K within its space group, and searched its primitive cell for a lower electronic or magnetic state. Its Fermi surface is in r²SCAN, PBEsol, LAK (the meta-GGA of Lebeda, Aschebrock and Kümmel), HSE06 and r²SCAN with spin–orbit coupling, all from that structure and any moments, with no further search. Spin–orbit coupling is left out unless it's named. The interpolated bands were cut into sheets at a row of energies, for a thermal mean at 295 K, and Chambers's formula was summed over the electrons' semiclassical orbits on them, without magnetic breakdown. Except in any section on phonons, the scattering isn't calculated. Every state is assumed to have either the same mean free path λ or the same relaxation time, whose size then cancels from the weak-field Hall coefficient.", "definitions": "The Hall tensor R is that of E = (R B) × J, and is negative for electrons. Its mean is a third of its trace. The Hall density is 1/|eR|, from that mean, and counts the carriers only for a single round pocket. ρλ is the resistivity times an equal path, and its mean is that of the mean conductivity. The Hall mobility is the size of the mean R over the mean resistivity, so in an anisotropic metal it mixes directions. It's left out where the anisotropy is extreme, or puts it above the mobility for every choice of axes. The ballistic conductance is per area of the named plane. x lies along a, y in the plane of a and b, and z at right angles to both.", "tests": "Our tests, as shares of a Hall tensor's largest component (or of 0.5e-10 m³/C, if that is more), for assumed scattering: in the main method, finer meshes and sheets moved about 4,000 metals' tensors at 0 K by a median 0.3%, about one in 100 by over 10%, and the worst by 56%. Our own sum over the triangles stands in for the orbits where the usual sheets failed, where ρλ differs over tenfold between directions, or where the tensors at 0 and 295 K lie very far apart. In PBEsol, VASP with BoltzTraP2 repeated 131 cells of up to 8 atoms within a median 2.5% for equal paths and 5% for equal times, though a tenth were over about 20% off, and the worst 73%. The finer settings moved the mean transverse magnetoresistance at 100 T nm by a median 0.3% of itself and up to 20%, where it's over 0.001%. HSE06's k-mesh is twice as coarse as the others', and neither it nor the phonons' meshes were tested.", "lab_check": "Our Hall coefficients missed their lab check, which was fixed beforehand for equal paths. In 15 nonmagnetic compounds at room temperature, two of them silicides and none an aluminide, the main method's differed from the measured ones by a median 59%, with one sign wrong, and 5 of 14 elements' signs were wrong too. For equal times the compounds' differed by 57%, with no sign wrong. With the phonons' own scattering they differed by 39%, with no sign wrong, in the 14 that gave a value. Most of the measurements are of films or were read off figures, and three doubtful ones were left out. Other studies of three of our worst misses, which we looked for only afterwards, differ from those used by up to tenfold and lie nearer to ours, so these figures may overstate our errors up to twofold.", "series": ["Crystals in Pnma with 4 Ge, 4 Rh and 4 X in the primitive cell: Hall coefficients", "Crystals in Pnma with 4 Ge, 4 Sc and 4 X in the primitive cell: Hall coefficients"], "doubts": ["Some of these results are doubtful; see the notes after them."], "with_the_phonons'_scattering": "Its phonons weren't calculated, so its stability is unchecked too.", "Hall_coefficient_at_295_K_for_assumed_scattering_1e-10_m3_C": {"r²SCAN": {"equal_mean_free_paths": {"field along a": 4.09, "field along b": 2.4, "field along c": -6.82, "mean": -0.11}, "equal_relaxation_times": {"field along a": 4.48, "field along b": 2.7, "field along c": -3.63, "mean": 1.19}}, "PBEsol": {"equal_mean_free_paths": {"field along a": 3.84, "field along b": 2.35, "field along c": -6.24, "mean": -0.018}, "equal_relaxation_times": {"field along a": 3.55, "field along b": 2.18, "field along c": -3.78, "mean": 0.65}}, "LAK": {"equal_mean_free_paths": {"field along a": 3.9, "field along b": 2.15, "field along c": -6.89, "mean": -0.28}, "equal_relaxation_times": {"field along a": 4.5, "field along b": 2.62, "field along c": -3.48, "mean": 1.21}}, "HSE06": {"equal_mean_free_paths": {"field along a": 3.75, "field along b": 0.118, "field along c": -8.02, "mean": -1.38}, "equal_relaxation_times": {"field along a": 7.07, "field along b": 4.65, "field along c": -1.56, "mean": 3.39}}, "r²SCAN with spin–orbit coupling": {"equal_mean_free_paths": {"field along a": 4.12, "field along b": 2.63, "field along c": -7.03, "mean": -0.09}, "equal_relaxation_times": {"field along a": 4.56, "field along b": 2.96, "field along c": -3.58, "mean": 1.31}}}, "its_mean_for_equal_paths": {"sign": "It's within 0.05e-10 m³/C of zero in at least one method, so its sign is unsure.", "range_across_methods_1e-10_m3_C": 1.36, "as_percent_of_their_mean_size": 360.0, "equal_times_give_the_opposite_sign_in": ["r²SCAN", "LAK", "HSE06", "r²SCAN with spin–orbit coupling"]}, "by_band_in_r²SCAN_for_equal_paths": {"about": "The bands near the Fermi level, upwards in energy, but for those with next to no part. Two that a screw axis sticks together on a face of the zone count as one.", "bands": [{"percent_of_the_conductivity": 47.6, "part_of_the_mean_Hall_coefficient_1e-10_m3_C": 4.89}, {"percent_of_the_conductivity": 52.4, "part_of_the_mean_Hall_coefficient_1e-10_m3_C": -5.0}]}, "magnetoresistance": {"about": "The rise of the resistivity in a field, in % and to no finer than 0.001, for equal paths. It depends only on the field times the path. A mean is over fields and currents along x, y and z. These values have no lab check.", "transverse_mean": {"r²SCAN": {"100 T nm": 0.73, "1000 T nm": 26.0}, "PBEsol": {"100 T nm": 0.77, "1000 T nm": 26.0}, "LAK": {"100 T nm": 0.75, "1000 T nm": 27.0}, "HSE06": {"100 T nm": 0.84, "1000 T nm": 37.0}, "r²SCAN with spin–orbit coupling": {"100 T nm": 0.96, "1000 T nm": 29.0}}, "longitudinal_mean": {"r²SCAN": {"100 T nm": 0.35, "1000 T nm": 10.0}, "PBEsol": {"100 T nm": 0.39, "1000 T nm": 11.0}, "LAK": {"100 T nm": 0.33, "1000 T nm": 9.8}, "HSE06": {"100 T nm": 0.28, "1000 T nm": 9.2}, "r²SCAN with spin–orbit coupling": {"100 T nm": 0.3, "1000 T nm": 8.3}}, "in_r²SCAN_at_100_T_nm": {"field along x": {"current along x": 0.56, "current along y": 0.51, "current along z": 1.1}, "field along y": {"current along x": 0.63, "current along y": 0.16, "current along z": 0.83}, "field along z": {"current along x": 0.91, "current along y": 0.39, "current along z": 0.33}}}, "Fermi_surface": {"r²SCAN": {"rho_lambda_1e-16_ohm_m2": {"along a": 35.4, "along b": 20.5, "along c": 29.0, "mean": 26.9}, "mean_speed_1e5_m_s": 3.81, "ballistic_conductance_1e15_S_m2": {"(001)": 0.244, "(100)": 0.228, "(010)": 0.324, "(110)": 0.301, "(101)": 0.256, "(011)": 0.32, "(111)": 0.3}}, "PBEsol": {"rho_lambda_1e-16_ohm_m2": {"along a": 33.6, "along b": 19.9, "along c": 28.5, "mean": 26.1}, "mean_speed_1e5_m_s": 3.55, "ballistic_conductance_1e15_S_m2": {"(001)": 0.25, "(100)": 0.24, "(010)": 0.332, "(110)": 0.311, "(101)": 0.264, "(011)": 0.33, "(111)": 0.31}}, "LAK": {"rho_lambda_1e-16_ohm_m2": {"along a": 36.3, "along b": 21.3, "along c": 29.4, "mean": 27.7}, "mean_speed_1e5_m_s": 3.83, "ballistic_conductance_1e15_S_m2": {"(001)": 0.239, "(100)": 0.222, "(010)": 0.313, "(110)": 0.291, "(101)": 0.25, "(011)": 0.31, "(111)": 0.291}}, "HSE06": {"rho_lambda_1e-16_ohm_m2": {"along a": 45.9, "along b": 27.5, "along c": 34.5, "mean": 34.4}, "mean_speed_1e5_m_s": 4.18, "ballistic_conductance_1e15_S_m2": {"(001)": 0.202, "(100)": 0.181, "(010)": 0.247, "(110)": 0.229, "(101)": 0.203, "(011)": 0.247, "(111)": 0.23}}, "r²SCAN with spin–orbit coupling": {"rho_lambda_1e-16_ohm_m2": {"along a": 35.5, "along b": 20.7, "along c": 29.4, "mean": 27.2}, "mean_speed_1e5_m_s": 3.78, "ballistic_conductance_1e15_S_m2": {"(001)": 0.241, "(100)": 0.226, "(010)": 0.319, "(110)": 0.298, "(101)": 0.253, "(011)": 0.317, "(111)": 0.297}}}, "at_0_K": {"Hall_coefficient_1e-10_m3_C": {"r²SCAN": {"equal_mean_free_paths": {"field along a": 3.88, "field along b": 2.7, "field along c": -6.86, "mean": -0.093}, "equal_relaxation_times": {"field along a": 4.49, "field along b": 2.77, "field along c": -3.65, "mean": 1.2}}}, "largest_change_of_a_component_with_finer_meshes_and_sheets_in_r²SCAN": {"equal_mean_free_paths": {"1e-10_m3_C": 0.002, "percent_of_the_largest_component": 0.0}, "equal_relaxation_times": {"1e-10_m3_C": 0.012, "percent_of_the_largest_component": 0.3}}}, "copper_calculated_likewise": {"Hall_coefficient_at_295_K_1e-10_m3_C": {"with_the_phonons'_scattering": {"r²SCAN": -0.399, "PBEsol": -0.389, "RPBE": -0.477}, "equal_mean_free_paths": {"r²SCAN": -0.357, "PBEsol": -0.358, "LAK": -0.35, "HSE06": -0.375}, "equal_relaxation_times": {"r²SCAN": -0.452, "PBEsol": -0.453, "LAK": -0.444, "HSE06": -0.472}}, "transverse_magnetoresistance_at_100_T_nm_percent": {"r²SCAN": 0.027, "PBEsol": 0.027, "LAK": 0.027, "HSE06": 0.028}}, "structure_in_r²SCAN": {"conventional_cell": {"lengths_A": [6.5495, 4.1269, 7.3876], "angles_deg": [90.0, 90.0, 90.0]}, "primitive_vectors_A": [[6.5495, 0.0, 0.0], [0.0, 4.1269, 0.0], [0.0, 0.0, 7.3876]], "fractional_sites": [["Sc", 0.0114, 0.25, 0.1955], ["Sc", 0.4886, 0.75, 0.6955], ["Sc", 0.9886, 0.75, 0.8045], ["Sc", 0.5114, 0.25, 0.3045], ["Rh", 0.1558, 0.25, 0.5624], ["Rh", 0.3442, 0.75, 0.0624], ["Rh", 0.8442, 0.75, 0.4376], ["Rh", 0.6558, 0.25, 0.9376], ["Ge", 0.2784, 0.25, 0.8866], ["Ge", 0.2216, 0.75, 0.3866], ["Ge", 0.7216, 0.75, 0.1134], ["Ge", 0.7784, 0.25, 0.6134]]}, "notes_on_the_results": {"doubts": ["The mean Hall coefficient's sign depends on the scattering: r²SCAN's for equal paths is the opposite of that for equal times, and so may be wrong.", "In r²SCAN its bands' parts of the mean Hall coefficient for equal paths nearly cancel, so unequal scattering could change even its sign."]}, "run_times": ["r²SCAN relaxation of the crystal, with a search for lower electronic states, in our DFT code (12 atoms): 347 s on 32 vCPUs (AMD EPYC).", "r²SCAN Fermi sheets at 295 K, with their orbits in a magnetic field, in our DFT code (12 atoms): 102 s on 16 vCPUs (Intel Xeon).", "r²SCAN Fermi sheets at 0 K, with their orbits in a magnetic field, in our DFT code, 2 runs (12 atoms): 29 to 56 s each on 16 vCPUs (AMD EPYC).", "PBEsol Fermi sheets at 295 K, with their orbits in a magnetic field, in our DFT code (12 atoms): 144 s on 16 vCPUs (AMD EPYC 9755).", "LAK Fermi sheets at 295 K, with their orbits in a magnetic field, in our DFT code (12 atoms): 120 s on 16 vCPUs (AMD EPYC 9755).", "HSE06 Fermi sheets at 295 K, with their orbits in a magnetic field, in our DFT code (12 atoms): 356 s on 16 vCPUs (Intel Xeon).", "r²SCAN with spin–orbit coupling Fermi sheets at 295 K, with their orbits in a magnetic field, in our DFT code (12 atoms): 155 s on 16 vCPUs (AMD EPYC)."]}